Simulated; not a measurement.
{"formula": "Ni2FeTaO6", "space_group": "R3", "property": "infrared spectrum", "method": {"name": "r²SCAN+U (U = 2.4 eV on Ni and 2.5 eV on Fe), from the harmonic vibrations at Γ and the Born charges, with those charges from Berry phases, and with the electronic permittivity in HSE06", "program": "dft", "known_error": "In our tests of r²SCAN on 200 measured infrared and Raman lines of 41 crystals, half of the frequencies were within 1.6% and nine in ten within 7%, soft ones worst, but no intensity was compared with a measurement; none of those tests was on a magnet."}, "notes": ["In our tests HSE06's electronic permittivity was 5% below the measured one in MnO, and 7 to 25% below PBEsol+U's in four oxides.", "By symmetry, the optical modes are 9A + 9E, seen in both Raman and infrared spectra.", "Only a few kinds of bond are examined in naming a mode's motion, so it may also stretch others.", "The lines are at their harmonic, transverse frequencies. Stability away from Γ wasn't calculated. Intensities are areas, averaged over directions and for a mole of the formula as it's written. A relative one has the largest as 100. Brackets give the direction of the field that is absorbed. Only the main shares of the kinetic energy are given.", "The values leave out spin–orbit coupling.", "The remaining notes are on the crystal's structure and ground state.", "In our tests on oxides, the gap in r²SCAN with a U missed measured ones by 0.5 eV on average, and was about as often too wide as too narrow.", "r²SCAN+U can choose the wrong magnetic order, or give one to a crystal that really has none."], "caution": "Some of these results are doubtful; see the notes after them.", "values": {"infrared_active_lines": 18, "strongest_line_cm-1": 386, "its_intensity_km_per_mol": 1560, "total_intensity_km_per_mol": 9842, "highest_polar_longitudinal_frequency_cm-1": 790, "lines": [{"frequency_cm-1": 159, "symmetry": "A (∥ c)", "relative_intensity": 3, "raman_active": true, "kinetic_energy": "Ni 59%, Ta 33%"}, {"frequency_cm-1": 178, "symmetry": "E (⊥ c)", "relative_intensity": 26, "raman_active": true, "kinetic_energy": "Ta 45%, Ni 35%"}, {"frequency_cm-1": 202, "symmetry": "A (∥ c)", "relative_intensity": 15, "raman_active": true, "kinetic_energy": "Fe 46%, Ni 43%"}, {"frequency_cm-1": 220, "symmetry": "E (⊥ c)", "relative_intensity": 13, "raman_active": true, "kinetic_energy": "Ni 63%, Fe 29%"}, {"frequency_cm-1": 255, "symmetry": "E (⊥ c)", "relative_intensity": 18, "raman_active": true, "kinetic_energy": "O 48%, Ni 32%, Fe 17%"}, {"frequency_cm-1": 284, "symmetry": "A (∥ c)", "relative_intensity": 63, "raman_active": true, "kinetic_energy": "O 42%, Ni 37%, Fe 18%"}, {"frequency_cm-1": 289, "symmetry": "E (⊥ c)", "relative_intensity": 7, "raman_active": true, "kinetic_energy": "O 53%, Ni 23%, Fe 19%"}, {"frequency_cm-1": 311, "symmetry": "A (∥ c)", "relative_intensity": 23, "raman_active": true, "kinetic_energy": "O 38%, Ni 29%, Fe 17%"}, {"frequency_cm-1": 324, "symmetry": "E (⊥ c)", "relative_intensity": 89, "raman_active": true, "kinetic_energy": "O 84%"}, {"frequency_cm-1": 386, "symmetry": "E (⊥ c)", "relative_intensity": 100, "raman_active": true, "kinetic_energy": "O 88%"}, {"frequency_cm-1": 397, "symmetry": "A (∥ c)", "relative_intensity": 5, "raman_active": true, "kinetic_energy": "O 96%"}, {"frequency_cm-1": 438, "symmetry": "A (∥ c)", "relative_intensity": 13, "raman_active": true, "kinetic_energy": "O 95%"}, {"frequency_cm-1": 444, "symmetry": "E (⊥ c)", "relative_intensity": 78, "raman_active": true, "kinetic_energy": "O 96%"}, {"frequency_cm-1": 533, "symmetry": "A (∥ c)", "relative_intensity": 15, "raman_active": true, "kinetic_energy": "O 99%"}, {"frequency_cm-1": 563, "symmetry": "A (∥ c)", "relative_intensity": 56, "raman_active": true, "kinetic_energy": "O 98%", "motion": "stretches Ta–O and Fe–O"}, {"frequency_cm-1": 565, "symmetry": "E (⊥ c)", "relative_intensity": 49, "raman_active": true, "kinetic_energy": "O 96%", "motion": "stretches Fe–O"}, {"frequency_cm-1": 613, "symmetry": "E (⊥ c)", "relative_intensity": 55, "raman_active": true, "kinetic_energy": "O 95%", "motion": "stretches Ta–O"}, {"frequency_cm-1": 779, "symmetry": "A (∥ c)", "relative_intensity": 3, "raman_active": true, "kinetic_energy": "O 100%", "motion": "stretches Ta–O"}]}, "structure": {"cell": {"a": 5.096, "c": 13.963}, "sites": [["Ni", "3a", 0, 0, 0], ["Ni", "3a", 0, 0, 0.4995], ["Fe", "3a", 0, 0, 0.7064], ["Ta", "3a", 0, 0, 0.2026], ["O", "9b", 0.032, 0.347, 0.2675], ["O", "9b", 0.0367, 0.6797, 0.769]], "relaxed_in": "r²SCAN+U (U = 2.4 eV on Ni and 2.5 eV on Fe)", "starting_structure": "a calculated one from the Alexandria database"}, "ground_state": {"method": "r²SCAN+U", "program": "dft", "energy_above_hull_meV_per_atom": 32, "magnetic_order": "antiferromagnetic"}, "notes_on_the_results": {"notes": ["The second strongest line, at 324 cm⁻¹, is 89% as strong as the strongest, so a small error could make them change places.", "The Born charges, as means over directions and each element's atoms, are 1.98 for Ni, 4.07 for Fe, 6.77 for Ta and −2.47 for O. A line's dipole needn't follow from the mean Born charges, since their principal values run from −4.10 to −1.42 for O."]}, "run_times": {"this_property": ["r²SCAN+U finite-difference Γ-point phonons with their ground state (20 atoms, 81 k-points, spin-polarised): 8.0 min on 16 vCPUs (Intel Xeon).", "r²SCAN+U single point with Berry-phase polarisation, 21 runs (20 atoms, 6×6×6 k-mesh, spin-polarised): 15 s to 1.9 min each on 16 vCPUs, summing to 28 min.", "HSE06 single point (20 atoms, 25 k-points, spin-polarised): 40 s on 16 vCPUs (Intel Xeon).", "HSE06 DFPT permittivity and Born charges with their ground state (20 atoms, 25 k-points, further k-points of its own for the field's response, spin-polarised): 3.8 min on 32 vCPUs (Intel Xeon).", "Together these used 12 vCPU-hours."]}}